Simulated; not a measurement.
{"formula": "Sc0.233Ca0.767Si", "space_group": "Cmcm", "property": "random alloy", "of": {"alloy": "Sc1-xCaxSi", "x": 0.767}, "method": {"name": "r²SCAN on a special quasirandom cell of 60 atoms, at 0 K and without the entropy of mixing", "program": "The DFT code, and icet 4.0 for the arrangement", "known_error": "We have no test on such alloys, and in our tests on eight alloys of two metals, the mixing energy missed the measured or fitted one by 17 meV per atom on average, and by 48 in Cu–Au."}, "notes": ["Neither end member was found to have moments, and the cell was calculated without spin.", "The formation energy is relative to fcc Ca, hcp Sc (ferromagnetic in r²SCAN, unlike the real metal; the moments lower that metal by about 40 meV per Sc atom) and diamond Si."], "values": {"mixing_energy_meV_per_atom": 61.7, "interaction_parameter_eV_per_shared_site": 0.69, "formation_energy_eV_per_atom": -0.608, "density_g_per_cm3": 2.59, "volume_Å3_per_atom": 22.18, "volume_above_vegards_law_percent": -0.6}, "structure": {"cell": {"a": 4.401, "b": 10.515, "c": 3.835}, "sites": [[{"Sc": 0.233, "Ca": 0.767}, "4c", 0, 0.1391, 0.25], ["Si", "4c", 0, 0.4285, 0.25]], "relaxed_in": "r²SCAN", "starting_structure": "one between the relaxed ScSi and CaSi, both begun in the structure of ScSi, which is a calculated one from the Materials Project"}, "ground_state": {"method": "r²SCAN", "program": "dft", "energy_above_hull_meV_per_atom": 62}, "notes_on_the_results": {"notes": ["The mixing energy takes the end members on the cell's own k-points, and would be 61.8 meV per atom with them on their usual meshes. In our tests on small cells of metals, the k-points left errors of up to 4 meV per atom in the mixing energy.", "The structure is the supercell's average, in ScSi's symmetry, and the atoms lie up to 0.25 Å from its sites. A learned potential took the relaxation's first steps, and DFT finished it."]}, "run_times": {"this_property": ["r²SCAN single point, 12 runs: from 4 s (4 atoms, 144 k-points, spin-polarised) to 20 s (8 atoms, 270 k-points, spin-polarised, light settings) on 4 vCPUs, summing to 99 s.", "r²SCAN relaxation, 2 runs (4 atoms): 7 s (480 k-points, 6 steps) and 33 s (2,880 k-points, 5 steps) on 4 vCPUs (Intel Xeon).", "r²SCAN single point with band energies (4 atoms, 560 k-points, bands at 491 k-points): 6 s on 4 vCPUs (AMD EPYC 9R45).", "The learned potential PET-MAD, first guess at the structure, which DFT may not use (4 atoms): 7 s on 4 vCPUs (AMD EPYC).", "r²SCAN single point, 5 runs (4 atoms): from 4 s (90 k-points, spin-polarised) to 30 s (1,200 k-points) on 4 vCPUs (Intel Xeon), summing to 55 s.", "r²SCAN single point, 2 runs: 12 s (4 atoms, 1,200 k-points) and 2.8 min (60 atoms, 80 k-points) on 16 vCPUs (Intel Xeon).", "r²SCAN relaxation, 3 runs (4 atoms): from 5 s (160 k-points, 2 steps) to 12 s (200 k-points, spin-polarised, 6 steps) on 4 vCPUs (Intel Xeon), summing to 26 s.", "r²SCAN relaxation, 2 runs: 12 s (4 atoms, 2,400 k-points, 3 steps) and 2.0 min (60 atoms, 36 k-points, 5 steps) on 16 vCPUs (Intel Xeon).", "r²SCAN single point with band energies (4 atoms, 480 k-points, bands at 369 k-points): 10 s on 4 vCPUs (Intel Xeon).", "The learned potential PET-MAD, relaxations of the shaken end members, with the choice of their supercell (60 atoms): 21 s on 4 vCPUs (AMD EPYC).", "icet and the learned potential PET-MAD, search for a special quasirandom structure, and its relaxation to start DFT from (60 atoms): 25 s on 4 vCPUs (AMD EPYC).", "Together these used 1.7 vCPU-hours.", "Its runs, timed or not, include those on its pure end members."]}}